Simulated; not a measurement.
{"formula": "TlAg2AlSe4", "space_group": "I-4", "property": "Bader charges", "method": {"name": "r²SCAN+rVV10, with Bader's analysis of the density", "program": "our DFT code", "known_error": "In our tests on over 100 crystals, our DFT code's and VASP's mean charges of an element differed by 0.01 e in the median, and by about 0.3 e at most, in perchlorates, where our DFT code's match a calculation with all the electrons."}, "notes": ["A Bader charge is not an oxidation state: in a salt it's usually smaller, and in an alloy it also counts how the atoms share the space.", "Our own script averages the atoms' charges, and gives any maximum of the density on a bond between two like atoms of a non-metal or metalloid to those atoms.", "The values leave out spin–orbit coupling.", "The remaining notes are on the crystal's structure and ground state.", "r²SCAN+rVV10 puts Cu's and Ag's filled d levels too high, so such a compound's gap is typically 0.6 to 1.1 eV too narrow, and can close."], "structure": {"cell": {"a": 6.06, "c": 11.517}, "sites": [["Tl", "2a", 0, 0, 0], ["Ag", "2b", 0, 0, 0.5], ["Ag", "2c", 0, 0.5, 0.25], ["Al", "2d", 0, 0.5, 0.75], ["Se", "8g", 0.2288, 0.2638, 0.6348]], "relaxed_in": "r²SCAN+rVV10", "starting_structure": "a calculated one, made by putting other elements into a structure from the Materials Project or the Crystallography Open Database and relaxing it with the learned potential PET-OMat"}, "values": {"mean_charges_e": {"Tl": 0.77, "Ag": 0.34, "Al": 2.21, "Se": -0.91}, "mean_basin_volumes_Å3": {"Tl": 26.0, "Ag": 23.6, "Al": 6.4, "Se": 33.0}}, "ground_state": {"method": "r²SCAN+rVV10", "program": "our DFT code", "energy_above_hull_meV_per_atom": 33, "magnetic_order": "none"}, "run_times": {"this_property": ["Our DFT code, r²SCAN+rVV10 single point with Bader charges (8 atoms, 200 k-points): 60 s on 4 vCPUs (Intel Xeon)."]}}